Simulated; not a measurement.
{"formula": "Rb3CeBr6", "space_group": "P2_1/c", "property": "magnetic ordering temperature, exchange couplings and magnons", "method": {"name": "r²SCAN+U (U = 1 eV on Ce) fit to collinear orders' energies, with a classical Monte Carlo", "program": "The DFT code and UppASD 6.0.2", "known_error": "Our tests had too few crystals with such spins to give its error."}, "notes": ["These values belong to the calculated collinear order, which may well not be the real one, and another order would have others.", "The couplings are from the energies of collinear orders, with the relaxed crystal held. 13 runs were made, in cells of up to 40 atoms. The k-meshes have 8 to 12 points.", "The remaining notes are on the crystal's structure and ground state.", "In our tests on UO₂, CeO₂ and CeF₃, the gap in r²SCAN+U was about 1 to 3 eV too narrow (against the measured gaps in Chen and Kaltsoyannis, J. Phys. Chem. C 126, 11426, 2022; Lukens et al., Chemical Science, 2023; and Itoh et al., Journal of Luminescence, 2009).", "r²SCAN+U can choose the wrong magnetic order, or give one to a crystal that really has none."], "caution": "Some of these results are doubtful; see the notes after them.", "structure": {"cell": {"a": 8.083, "b": 8.772, "c": 13.874, "beta": 123.23}, "sites": [["Rb", "2a", 0, 0, 0], ["Rb", "4e", 0.2096, 0.0811, 0.7424], ["Ce", "2d", 0.5, 0, 0.5], ["Br", "4e", 0.1517, 0.1746, 0.4454], ["Br", "4e", 0.2585, 0.7215, 0.4223], ["Br", "4e", 0.4032, 0.0597, 0.2677]], "relaxed_in": "r²SCAN+U (U = 1 eV on Ce)", "starting_structure": "a calculated one from the Alexandria database"}, "values": {"curie_temperature_K": null}, "ground_state": {"method": "r²SCAN+U", "program": "dft", "energy_above_hull_meV_per_atom": 18, "magnetic_order": "ferromagnetic", "kind_of_order_is_decided_in_this_method": false}, "notes_on_the_results": {"notes": ["The fit is too poor for any of the figures below to be given as a value. Such a misfit comes from couplings of more than two spins, from orbitals that are filled differently in different orders, or from longer couplings than could be fitted.", "They are fitted to E = −Σ J e·e over pairs of unit vectors, so a positive J favours parallel spins. There are 4 couplings, out to 8.8 Å, which take in those of longer bonds. Of the couplings, 3 are too small to tell from none, and taken as none. The fit misses the energies by 0.00 meV per spin, where those energies span 0.00 meV per spin. The spins are Ce 1.0 μB, by the orders' net moments. Spin–orbit coupling is left out, and the functional describes the f moments of Ce badly, so what follows may be far from the truth.", "No coupling reaches 0.01 meV, so its spins are as good as free, and there are no values.", "The remaining notes are on the crystal's structure and ground state.", "The magnetic order is undecided, since the lowest states are too close to rank with confidence. The spins lie 8.1 Å or more apart and hardly couple, so they would be paramagnetic at all but the lowest temperatures."]}, "run_times": {"this_property": ["r²SCAN+U single point, 12 runs (spin-polarised): from 15 s (20 atoms, 12 k-points) to 2.0 min (40 atoms, 8 k-points) on 16 vCPUs, summing to 15 min.", "r²SCAN+U single point (20 atoms, 12 k-points, spin-polarised): 1.8 min on 4 vCPUs (Intel Xeon).", "Together these used 4.1 vCPU-hours."]}}